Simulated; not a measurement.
{"film": "amorphous InGaZnO₄", "defect": "one H in an oxygen vacancy", "method": "Plane-wave PAW DFT in VASP 6.6.1, with the potentials In_d, Ga_d_GW, Zn, O and H, at 450 eV, in a periodic amorphous cell of about 72 metal atoms, made self-consistent at the one k-point (¼, ¼, ¼). Each run begins with a rough one in PBEsol, which in a charged cell gives a BRMIX warning, as it starts from neutral atoms. Every run is a single point at a structure that r²SCAN relaxed in our DFT code, in a cell that a learned potential had quenched. A defect's structure is a minimum from a search about one site. It needn't be the lowest there, nor its charge the stable one. The cell has one defect for about 100 O, and a uniform background cancels any charge. Its O are matched to the perfect film's by the least movement, which also names any vacant site, and a distance from the defect is from the nearest of that site and its H. r²SCAN and LAK are meta-GGAs, and HSE06 is a screened hybrid. A shift is a core electron's binding energy, as XPS sees it, less its element's mean in the perfect cell. An initial-state shift has no hole, and is that of the depth of r²SCAN's 1s level, for the metals too. A shift with the hole comes from the cost in total energy of taking an electron from one atom's O 1s, In 3d, Ga 2p or Zn 2p shell and out of the cell, while the valence electrons relax, without spin, and the atoms and the other core electrons are held. That cost less the 1s level's depth is set against its mean over eight O, or two atoms of that metal, drawn at random from the perfect cell, and the difference is added to the initial-state shift. A defect's cell is aligned with the perfect one on the levels of the half of the atoms that lie furthest from the defect. The atoms described are any hydroxyl's O, the nearest metal to any H on metal and, where electrons are trapped, the nearby metal or pair of metals whose spheres gain most s electrons in r²SCAN. Beside an H, those must also match the metals that hold the electrons in our DFT code. If that leaves no O or no metal, the most changed one is added, which is that within 4 Å whose 1s level the defect moves most, up or down. In, Ga and Zn count as bonded to O within 2.65, 2.35 and 2.5 Å, and to H within 2.45, 2.2 and 2.25, and H to O within 1.3.", "film's_making": "The film is modelled by 8 cubic, periodic and stoichiometric cells of 168 atoms, with no surface and no hydrogen of their own. A learned potential cooled each from a melt, at 10 K/ps from 1,900 to 700 K, at no pressure. r²SCAN relaxed the cells to zero pressure, though a cube keeps a shear stress of about 1 GPa, and aged them: it put a vacancy (neutral, and +2) or a proton at each O, or a hydride beside each metal atom, relaxed, undid that and relaxed again, and kept any form that was over 0.04 eV lower with no O–O or metal–metal bond. A wider search can still find lower ones. A sputtered or ALD film isn't made so, and its structure may differ.", "known_errors": "An initial-state shift can have the wrong sign beside a defect: in our first 450 or so defects, r²SCAN's hole added 0.4 to 1.0 eV at a hydroxyl, and took 0.3 to 1.0 eV from a metal with trapped electrons, 0.2 ± 0.1 from a hydride's metal and 0.1 ± 0.2 from an O beside a vacancy. Beside a charged defect that was alone, with no free carriers, the shifts would be roughly 0.2 eV higher for each positive charge and lower for each negative one, which can be 100% of them, and that isn't added. The few drawn atoms leave the zero of the shifts with a hole unsure by about 0.04 eV, or 8% of a shift of 0.5 eV. In five defects' cells, a cutoff of 600 eV or four k-points moved r²SCAN's shifts by at most 0.01 eV, or 2% of their mean size. Between gases, such shifts were within about 5% of those of PySCF with all electrons, though each metal had only two or three gases. No larger cell was tried, and no second code has repeated a film.", "lab_check": "Against hydroxyls' measured O 1s shifts in eight crystalline hydroxides and oxyhydroxides, r²SCAN's were 14% (0.16 eV) off on average, mostly too small, which passes our bar of 25%. LAK's and HSE06's were 12% off. In amorphous InGaZnO₄, ZnGa₂O₄ and ZnAl₂O₄, seven separations of O 1s from a metal's line, less the same in that metal's own oxide, were 92% (0.23 eV) off in r²SCAN, which misses that bar, though the sources themselves scatter by 0.1 to 0.3 eV. The shifts of metal–metal bonds in GaSe and InSe had the right sign and were 33% too small, but are too few for a test. No shift at a vacancy or a hydride was checked.", "series": "XPS shifts: single H atoms in oxygen vacancies in amorphous InGaZnO₄", "cell": {"name": "cell 1, site 81", "atoms_with_no_defect": "In24 Ga24 Zn24 O96", "side_Å": 12.93, "film's_density_g/cm³": 5.84}, "charge": "+1", "hydrogen_is": "H on metal", "metals_about_the_vacant_site_in_the_perfect_film": "InGa2", "atoms_within_4_Å_of_the_defect_or_described_below,_by_their_numbers_in_this_cell,_xyz_in_Å": "the vacant site: -0.28 0.22 -0.26; H 167: 0.00 0.00 0.00; Ga 43: -1.52 -0.37 1.08; In 0: 1.94 -0.16 -0.30; Ga 44: -1.00 2.11 -0.85; O 102: -1.77 1.55 0.79; O 135: 0.17 1.53 -2.14; O 155: 1.25 -2.28 0.17; O 100: -1.69 -2.09 0.28; Zn 61: -0.31 -2.48 -1.09; O 85: -0.49 -0.93 2.58; O 154: 2.27 0.48 1.80; O 116: -1.04 -1.51 -2.64; Zn 67: -0.67 0.40 -3.34; O 157: 2.68 1.87 -0.54; Zn 51: 0.92 0.29 3.17; Zn 70: 0.55 -2.57 2.07; O 99: 0.02 3.60 -0.49; O 80: -3.58 -0.33 -1.03; O 147: -2.60 2.53 -1.71; O 74: -3.32 -0.51 1.67; O 129: 2.72 -0.42 -2.46; In 8: 1.63 3.19 -1.96; O 141: 3.75 -1.25 0.48", "about_this_form": ["The film doesn't go back once this defect is undone, so its changes include a lasting rearrangement."], "atoms": [{"line": "O 1s of atom 135", "is": "the most changed O within 4 Å", "neighbours_(and_how_many_O_each_metal_has)": "Ga at 1.84 Å (4 O), Zn at 1.86 Å (4 O), In at 2.21 Å (6 O)", "from_the_defect_Å": 2.34, "in_the_perfect_film": "Zn at 1.84 Å (4 O), Ga at 1.91 Å (5 O), In at 2.15 Å (6 O)", "moved_from_there_Å": 0.45, "initial-state_shift_in_r²SCAN_eV": -0.07, "of_which_the_change_from_the_perfect_film_eV": 0.66, "shift_with_the_hole_eV": {"r²SCAN": -0.04, "LAK": -0.03, "HSE06": -0.06}}, {"line": "Ga 2p of atom 43", "is": "the nearest metal to an H on metal", "neighbours": "O at 1.90, 1.90, 1.91 and 1.96 Å; H at 1.90 Å; nearest metal Ga at 3.10 Å", "from_the_defect_Å": 1.9, "in_the_perfect_film": "O at 1.89, 1.89, 1.93, 2.06 and 2.07 Å; nearest metal Zn at 2.92 Å", "moved_from_there_Å": 0.16, "initial-state_shift_in_r²SCAN_eV": 0.21, "of_which_the_change_from_the_perfect_film_eV": -0.02, "shift_with_the_hole_eV": {"r²SCAN": 0.04, "LAK": 0.06, "HSE06": 0.07}}], "other_atoms_within_4_Å": {"columns": "the atom (and its neighbours), its distance from the defect in Å, its initial-state shift in r²SCAN, and the change in that from the perfect film, in eV", "rows": ["In 0 (5 O and 1 H, was 6 O) 1.97 0.35 0.32", "Ga 44 (4 O, was 5 O) 2.11 0.01 0.45", "O 102 (InGa2, was In2Ga2) 2.25 0.55 0.56", "O 155 (In2Zn2) 2.61 0.11 0.01", "O 100 (Ga2Zn, was Ga2Zn2) 2.70 -0.39 -0.29", "Zn 61 (5 O) 2.73 -0.24 -0.09", "O 85 (InGaZn2) 2.79 0.25 -0.13", "O 154 (In2GaZn) 2.94 -0.06 -0.02", "O 116 (In2Zn2) 3.04 -0.02 -0.10", "Zn 67 (4 O) 3.11 0.16 0.10", "O 157 (In3Zn) 3.31 -0.23 0.04", "Zn 51 (4 O) 3.31 0.18 0.09", "Zn 70 (4 O) 3.35 0.30 -0.07", "O 99 (In2Ga) 3.40 -0.21 0.38", "O 80 (InGa2) 3.43 0.21 -0.22", "O 147 (Ga2Zn) 3.58 0.27 0.06", "O 74 (Ga3) 3.67 -0.20 -0.28", "O 129 (In2GaZn) 3.69 0.03 0.02", "In 8 (6 O) 3.92 -0.35 0.23", "O 141 (In3Ga) 3.99 -0.27 0.10"]}, "initial-state_shifts_in_r²SCAN_of_the_cell's_95_O": {"mean_change_from_the_perfect_film_of_the_14_within_4_Å_eV": 0.06, "greatest_eV": {"here": 0.96, "at_the_same_sites_in_the_perfect_film": 0.9}, "number_over_+0.8_eV": {"here": 2, "at_the_same_sites_in_the_perfect_film": 1}}, "rough_addition_to_the_shifts_beside_the_defect_if_it_were_alone,_with_no_background_or_free_carriers,_as_a_point_charge_in_the_film's_calculated_static_permittivity_eV": 0.2, "mean_seconds_for_one_hole_on_16_vCPUs,_with_the_last_two_starting_from_r²SCAN's_orbitals": {"the start in PBEsol": 214, "r²SCAN": 356, "LAK": 389, "HSE06": 2434}, "run_times": ["r²SCAN ground state, with core levels and field gradients, in VASP, 2 runs (168 atoms): 577 to 681 s each on 16 vCPUs (AMD EPYC, Intel Xeon).", "single points with a core hole in r²SCAN, then LAK, then HSE06, in VASP, 2 runs (168 atoms): 3,129 to 3,659 s each on 16 vCPUs (Intel Xeon).", "LAK ground state, with core levels and field gradients, in VASP (168 atoms): 786 s on 16 vCPUs (AMD EPYC).", "HSE06 ground state, with core levels and field gradients, in VASP (168 atoms): 3,086 s on 16 vCPUs (Intel Xeon)."]}